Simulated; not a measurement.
{"formula": "RbHoSe2", "space_group": "R-3m", "property": "Seebeck coefficient against doping and temperature", "of": {"carriers": "holes"}, "method": {"name": "Boltzmann equation at a constant relaxation time, on HSE06's bands without spin–orbit coupling, as our own script fitted them to its levels and r²SCAN's", "program": "Our DFT code and BoltzTraP2 26.3.1", "known_error": "In our only tests with gaps over 1 eV in r²SCAN, on three oxides and TiCoSb, whose gaps reach 2.2 eV, it fell short of all 14 measured coefficients, typically by a third. Those tests were with spin–orbit coupling."}, "notes": ["BoltzTraP2 interpolated the bands from 323 k-points that symmetry leaves distinct, and misses further points near the edges by about 2 meV.", "Each mass is that of one parabolic band with as many holes and the same conductivity or Seebeck coefficient.", "While one sign of carrier conducts, the coefficient depends on how the relaxation time changes with energy, and not on its length. The second set of values has scattering in proportion to the density of states, which in doped crystals missed measurements by more, nearly always falling short, and sometimes had the wrong sign.", "The highest power factor is sought among the dopings of 10¹⁷ to 10²¹ per cm³ that give the coefficient the carriers' own sign, and leave the Fermi level within 0.5 eV of the gap.", "Doping only moves the Fermi level in the static crystal's bands, which is crude at 10²¹ per cm³. Phonon drag and polarons are left out, and whether the crystal can be so doped or so heated isn't calculated.", "The remaining notes are on the crystal's structure and ground state.", "Ho is calculated as trivalent, with its 4f electrons held in the core, so their moment and levels are left out. Its PAW file is pslibrary's, regenerated with an added f projector that was set by agreement with VASP.", "The gap in r²SCAN+rVV10 is usually too narrow, but the 4f levels that are left out, above all Pr's and Tb's, can really lie inside a wide gap, and make the real one narrower still."], "caution": "Some of these results are doubtful; see the notes after them.", "values": {"net_doping_per_cm3": [1e+18, 1e+19, 1e+20, 1e+21], "seebeck_coefficient_microvolt_per_K": {"300 K": [536, 340, 160, 33], "600 K": [626, 429, 236, 72], "900 K": [678, 480, 285, 114]}, "seebeck_coefficient_with_scattering_by_density_of_states_microvolt_per_K": {"300 K": [472, 278, 108, 19], "600 K": [571, 374, 186, 33], "900 K": [623, 425, 231, 56]}, "seebeck_coefficient_by_axis_microvolt_per_K": {"a": {"300 K": [539, 342, 163, 33], "600 K": [629, 431, 238, 70], "900 K": [678, 480, 284, 109]}, "c": {"300 K": [498, 302, 114, 33], "600 K": [580, 382, 192, 167], "900 K": [685, 488, 303, 217]}}, "conductivity_over_relaxation_time_1e18_per_ohm_m_s": {"300 K": [0.043, 0.43, 4.1, 31], "600 K": [0.038, 0.38, 3.7, 28], "900 K": [0.033, 0.33, 3.2, 26]}, "conductivity_over_relaxation_time_by_axis_1e18_per_ohm_m_s": {"a": {"300 K": [0.06, 0.6, 5.8, 45], "600 K": [0.054, 0.54, 5.3, 41], "900 K": [0.047, 0.47, 4.6, 37]}, "c": {"300 K": [0.009, 0.088, 0.71, 1.5], "600 K": [0.0055, 0.054, 0.47, 2.5], "900 K": [0.0042, 0.042, 0.4, 3.5]}}, "fermi_level_below_the_valence_band_top_eV": {"300 K": [-0.09, -0.03, 0.04, 0.23], "600 K": [-0.25, -0.13, 0.0, 0.21], "900 K": [-0.43, -0.25, -0.06, 0.19]}, "conductivity_mass_in_electron_masses": {"300 K": [0.66, 0.66, 0.69, 0.92], "600 K": [0.74, 0.75, 0.77, 0.99], "900 K": [0.85, 0.85, 0.88, 1.1]}, "seebeck_mass_in_electron_masses": {"300 K": [1.4, 1.4, 1.4, 1.1], "600 K": [1.4, 1.4, 1.4, 1.2], "900 K": [1.4, 1.4, 1.4, 1.4]}, "highest_power_factor_over_relaxation_time_1e10_W_per_m_K2_s": {"300 K": 11, "600 K": 24, "900 K": 37}, "doping_at_that_power_factor_per_cm3": {"300 K": 2e+20, "600 K": 3e+20, "900 K": 5e+20}, "seebeck_coefficient_at_that_power_factor_microvolt_per_K": {"300 K": 132, "600 K": 161, "900 K": 164}, "gap_of_these_bands_eV": 2.72}, "structure": {"cell": {"a": 4.168, "c": 23.672}, "sites": [["Rb", "3a", 0, 0, 0], ["Ho", "3b", 0, 0, 0.5], ["Se", "6c", 0, 0, 0.2321]], "relaxed_in": "r²SCAN+rVV10", "starting_structure": "a measured one from the Crystallography Open Database"}, "ground_state": {"method": "r²SCAN+rVV10", "program": "our DFT code", "energy_above_hull_meV_per_atom": 0, "magnetic_order_without_4f_moments": "none"}, "notes_on_the_results": {"notes": ["The bands are r²SCAN's, corrected by a fit to HSE06's own levels at 56 k-points. Near the edges the fit misses a point that is left out of it by about 1 meV, on average.", "The bands have a gap of 2.72 eV, against a gap of 2.29 eV in r²SCAN. The 4f electrons of Ho are held in the core. That leaves out their moments, which would scatter the carriers, and their levels, which may lie in the gap and trap them.", "Within 0.3 eV of their top, the valence bands have maxima at Γ (one valley, shared by 2 bands).", "These bands leave out spin–orbit coupling, which our DFT code can't give with the PAW files that we made to hold 4f in the core. It would change the coefficient wherever it splits or moves a band's edge, and may well split the holes', which several bands share. In VASP's r²SCAN, the bands have a gap of 2.14 eV with it, and a gap of 2.31 eV without.", "The values without an axis are for grains of all orientations side by side. It can conduct under 5% as well along c as it does at best, so the coefficient there is of little use."]}, "run_times": {"this_property": ["Our DFT code, r²SCAN single point, 2 runs (4 atoms): 5 s (100 k-points) and 8 s (392 k-points) on 4 vCPUs (AMD EPYC).", "Our DFT code, r²SCAN single point with band energies, 7 runs (4 atoms, 100 k-points): from 5 s (bands at 7 k-points) to 13 s (bands at 152 k-points) on 4 vCPUs (AMD EPYC), summing to 56 s.", "Gaussian-process model of a hybrid's correction to the bands, 3 runs: 1 s each on 4 vCPUs (AMD EPYC), summing to 3 s.", "Our DFT code, HSE06 single point with band energies, 2 runs (4 atoms, 49 k-points, light settings): 66 s (bands at 20 k-points) and 1.8 min (bands at 28 k-points) on 16 vCPUs (AMD EPYC).", "BoltzTraP2, band interpolation and Boltzmann transport (4 atoms, 4 bands, 323 irreducible k-points): 5 s on 4 vCPUs (AMD EPYC).", "BoltzTraP2, band interpolation and search for valleys (4 atoms, 4 bands, 323 irreducible k-points): 5 s on 4 vCPUs (AMD EPYC).", "Together these used 52 vCPU-minutes."]}}